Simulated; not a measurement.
{"formula": "CsBeAs", "space_group": "C2/m", "property": "refractive index and optical absorption", "method": {"name": "r²SCAN+rVV10 by independent particles, moved to HSE06's gap, without excitons, local fields, phonons or spin–orbit coupling", "program": "dft", "known_error": "In our tests on 54 crystals with direct gaps over 1.2 eV, it missed the refractive index measured below the gap by 3% on average, while Abbe numbers were about a quarter too high, and absorption near the edge was often only half the measured."}, "notes": ["The onsets share the error of HSE06's gap. In our tests on 150 semiconductors to which it gave 1 to 4 eV, HSE06 missed the measured gap by 0.3 eV on average, and was up to about 1 eV too narrow in ionic ones.", "Coordinates of k are in the reciprocal axes of the conventional cell.", "The remaining notes are on the crystal's structure and ground state.", "The gap in r²SCAN+rVV10 is typically 20 to 30% too narrow, by our tests."], "structure": {"cell": {"a": 13.997, "b": 3.86, "c": 6.611, "beta": 106.71}, "sites": [["Cs", "4i", 0.0904, 0, 0.3098], ["Be", "4i", 0.2164, 0, 0.923], ["As", "4i", 0.3572, 0, 0.1917]], "relaxed_in": "r²SCAN+rVV10", "starting_structure": "a calculated one from the Open Quantum Materials Database"}, "values": {"refractive_index_at_long_wavelengths": 2.42, "electronic_permittivity": 5.87, "refractive_index_at_589_nm": 2.7, "refractive_index_at_589_nm_by_polarisation": {"at 30° from c": 2.3, "at 46° from a": 2.79, "along b": 2.98}, "birefringence_at_long_wavelengths": 0.423, "birefringence_at_589_nm": 0.681, "abbe_number": null, "onset_of_direct_absorption_at_1_per_μm_eV": 2.65, "onset_above_band_gap_eV": 0.48, "onset_of_direct_absorption_at_10_per_μm_eV": 2.78, "direct_absorption_at_589_nm_per_μm": 0, "efficiency_of_an_ideal_solar_cell_0.5_μm_thick_by_direct_absorption_percent": 9.3}, "ground_state": {"method": "r²SCAN+rVV10", "program": "dft", "energy_above_hull_meV_per_atom": 0, "magnetic_order": "none"}, "notes_on_the_results": {"notes": ["Every transition is moved up by 0.34 eV, which makes the least direct gap 2.40 eV, as in HSE06. The band gap in HSE06 is 2.17 eV, and without phonons nothing is absorbed between the two.", "The transition across r²SCAN+rVV10's least direct gap, at a point near k = (0.56, 0, −0.21), is weak: its Kane energy 2|p|²/m is 0.29 eV, as a mean over polarisations. The first transition at that point whose mean Kane energy is 1 eV or more lies 0.49 eV higher.", "Some polarisation reaches 1 per μm at 2.47 eV, and at 2.84 eV all of them do, a spread of 0.37 eV. The first polarisation lies along b and the last at 23° from c, 90° apart.", "Up to 9 eV, the mean ε₂, smoothed by 0.1 eV, has a peak of 8.0 at 5.3 eV.", "The mean index rises by 0.3803 from 656 to 486 nm, for an Abbe number of 4.5, which doesn't count, since the crystal absorbs at or near those wavelengths.", "Sunlight (AM1.5G) offers 11.2 mA/cm² above the band gap of 2.17 eV, of which a film 500 nm thick on a mirror, with no reflection at its front, absorbs 5.5 by direct transitions. With only the radiative loss of a perfect absorber with that gap, a film's efficiency would be 9.3%."]}, "run_times": {"this_property": ["HSE06 single point with band energies (6 atoms, 72 k-points, bands at 7 k-points): 11 s on 16 vCPUs (AMD EPYC).", "r²SCAN+rVV10 single point with independent-particle optics (6 atoms, 120 k-points, 60-point k-mesh for the optics, 57 bands, k·p interpolation between the k-points): 27 s on 4 vCPUs (AMD EPYC).", "r²SCAN+rVV10 single point with independent-particle optics (6 atoms, 120 k-points, 1 k-point for the optics, 12 empty bands): 15 s on 4 vCPUs (AMD EPYC).", "Together these used 5.7 vCPU-minutes."]}}